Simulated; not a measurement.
{"formula": "BaRuTeO6", "space_group": "P312", "property": "magnetic ordering temperature, exchange couplings and magnons", "method": {"name": "r²SCAN fit to collinear orders' energies, with a classical Monte Carlo", "program": "The DFT code and UppASD 6.0.2", "known_error": "On insulators in our tests, it came within a quarter of the measured ordering temperature for 8 of 17, and was mostly too high."}, "notes": ["These values belong to the calculated collinear order, which may well not be the real one, and another order would have others.", "The couplings are from the energies of collinear orders, with the relaxed crystal held. 16 runs were made, in cells of up to 36 atoms. The k-meshes have 36 to 80 points.", "The magnons are from linear spin-wave theory without anisotropy.", "The Curie–Weiss temperature is much rougher than an ordering temperature, and can have the wrong sign where couplings compete.", "A coupling's neighbours are the number of such pairs that an atom of its first site has, on average.", "With the same couplings, quantum spins S would have mean-field and Curie–Weiss temperatures (S + 1)/S times as large as these classical ones.", "The values leave out spin–orbit coupling.", "The remaining notes are on the crystal's structure and ground state.", "The magnetic orders were compared without spin–orbit coupling, which is strong on Ru, and can change which is lowest.", "r²SCAN can choose the wrong magnetic order, or give one to a crystal that really has none."], "caution": "The crystal's structure or ground state is in some doubt; see the notes after the results.", "values": {"neel_temperature_K": 49, "mean_field_temperature_K": 75, "curie_weiss_temperature_K": 67, "model_keeps_the_order": true, "magnon_bandwidth_meV": 29, "fastest_magnon_speed_km_per_s": 2.5, "slowest_magnon_speed_km_per_s": 0.85, "mean_spins_with_what_they_induce_μB": {"Ru": 2.0}, "chief_couplings": [{"pair": "Ru–Ru", "distance_Å": 5.27, "neighbours": 6, "spins": "parallel", "J_meV": 3.07}, {"pair": "Ru–Ru", "distance_Å": 7.81, "neighbours": 6, "spins": "opposed", "J_meV": -0.16}]}, "structure": {"cell": {"a": 5.273, "c": 5.759}, "sites": [["Ba", "1a", 0, 0, 0], ["Ru", "1d", "1/3", "2/3", 0.5], ["Te", "1f", "2/3", "1/3", 0.5], ["O", "6l", 0.3905, 0.0066, 0.6917]], "relaxed_in": "r²SCAN", "starting_structure": "a calculated one, made by putting other elements into a structure from the Materials Project or the Crystallography Open Database and relaxing it with the learned potential PET-OMat"}, "ground_state": {"method": "r²SCAN", "program": "dft", "energy_above_hull_meV_per_atom": 0, "magnetic_order": "antiferromagnetic", "kind_of_order_is_decided_in_this_method": false}, "notes_on_the_results": {"notes": ["They are fitted to E = −Σ J e·e over pairs of unit vectors, so a positive J favours parallel spins. There are 5 couplings, out to 9.1 Å, which take in those of longer bonds. Of the couplings, 3 are too small to tell from none, and taken as none. The fit misses the energies by 0.04 meV per spin, where those energies span 13 meV per spin.", "All of one atom's couplings add up to: Ru +19.4 meV. In such a sum each counts as positive where it favours this order. In the model, parallel spins lie 0.98 meV per spin above this order, with the structure held.", "In the model this order is stable against every small turn, so no spiral, canting or other order lies lower.", "The remaining notes are on the crystal's structure and ground state.", "The magnetic order is undecided, since the lowest states are too close to rank with confidence.", "The gap depends on the order: in r²SCAN and on the same k-points, another state, with a net moment of 2.0 μB per formula unit, has a gap that is 0.09 eV narrower.", "Without a U, the gap in r²SCAN of a compound with moments on an open d shell can be several times too narrow."]}, "run_times": {"this_property": ["r²SCAN single point, 2 runs (18 atoms, 75 k-points, spin-polarised): 12 to 23 s each on 4 vCPUs (AMD EPYC).", "r²SCAN single point, 14 runs (spin-polarised): from 11 s (18 atoms, 80 k-points) to 36 s (36 atoms, 36 k-points) on 16 vCPUs (AMD EPYC), summing to 5.9 min.", "UppASD, classical Heisenberg Monte Carlo temperature scan with the model's ground state and spin waves (2 spins and 12 couplings per cell, supercells of some thousands of spins): 26 s on 16 vCPUs (AMD EPYC).", "Together these used 1.7 vCPU-hours."]}}